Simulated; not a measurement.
{"formula": "NbNiAs2", "space_group": "Pnma", "property": "Bader charges", "method": {"name": "r²SCAN, with Bader's analysis of the density", "program": "our DFT code", "known_error": "In our tests on over 100 crystals, our DFT code's and VASP's mean charges of an element differed by 0.01 e in the median, and by about 0.3 e at most, in perchlorates, where our DFT code's match a calculation with all the electrons."}, "notes": ["Sites are numbered by element in the order of the structure's list, and are given only where an element's atoms differ by 0.05 e or more.", "A Bader charge is not an oxidation state: in a salt it's usually smaller, and in an alloy it also counts how the atoms share the space.", "Our own script averages the atoms' charges, and gives any maximum of the density on a bond between two like atoms of a non-metal or metalloid to those atoms.", "Electrons between the atoms, as in an electride, count as an atom's unless the density has a maximum there."], "structure": {"cell": {"a": 5.611, "b": 3.5, "c": 12.578}, "sites": [["Nb", "4c", 0.0074, 0.25, 0.1711], ["Ni", "4c", 0.0191, 0.25, 0.4117], ["As", "4c", 0.1474, 0.25, 0.6907], ["As", "4c", 0.1999, 0.25, 0.9629]], "relaxed_in": "r²SCAN", "starting_structure": "a measured one from the Crystallography Open Database"}, "values": {"mean_charges_e": {"Nb": 1.25, "Ni": 0.04, "As": -0.64}, "charges_of_unlike_sites_e": {"As1": -0.74, "As2": -0.55}, "mean_basin_volumes_Å3": {"Nb": 13.7, "Ni": 11.6, "As": 18.2}}, "ground_state": {"method": "r²SCAN", "program": "our DFT code", "energy_above_hull_meV_per_atom": 0, "magnetic_order": "none"}, "run_times": {"this_property": ["Our DFT code, r²SCAN single point with Bader charges (16 atoms, 360 k-points): 21 s on 16 vCPUs (AMD EPYC)."]}}